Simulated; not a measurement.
{"molecule": "AsMe2(NEt2)", "what": "The cross section and rate for the ionisation of (diethylamino)dimethylarsine by electrons, with its polarisability, in the gas", "formula": "C6H16AsN", "ligands": {"Me": "methyl", "NEt2": "diethylamido"}, "about": "Each species is calculated as one molecule in vacuum, in its lowest form found. Molecules are chosen to fill series, and some have never been made.", "series": ["The ions of MMe2(NEt2), in the gas", "The ions of As(NEt2)X2, in the gas", "The ions of AsMe2X, in the gas"], "method": {"structure": "The lowest form found of the neutral, a singlet, from starts that the learned potential OrbMol-v2 proposed. It was relaxed in ωB97X-D3(BJ), in PySCF.", "cross_section": "The binary-encounter-Bethe (BEB) model of Kim and Rudd (Phys. Rev. A 50, 3954), a formula with no fitted constant, on the binding and kinetic energies of Hartree–Fock orbitals from PySCF 2.15.1. Those are in def2-TZVP. The level with the largest share (73%) of the orbital that ωB97X-D3(BJ)'s ion lacks is moved to ωB97M-V's vertical ionisation energy, as is any that lies above that, and the others keep Hartree–Fock's energies, which are often too deep. The rates depend strongly on those levels, so they're rougher than the peak. It's the total over all the ions that a collision gives, but leaves out excitation followed by autoionisation. Orbitals of like energies are listed together. Atoms beyond Ne have that basis uncontracted, and SBKJC core potentials, after Huo and Kim (Chem. Phys. Lett. 319, 576). Ionisation from those cores is left out.", "on_G₀W₀'s_levels": "The same sum, on ωB97X-D3(BJ)'s orbitals in that basis, with their binding energies from PySCF's G₀W₀ (density-fitted, by analytic continuation), and with no level moved. Each estimates a band of the photoelectron spectrum, without spin–orbit coupling, though beyond about 20 eV a real band often breaks up into satellites. Levels that DFT puts deeper than 40 eV only keep DFT's energies, and are marked so. A level's make-up is Löwdin's, in the free atoms' orbitals.", "dipole_and_polarisability": "ωB97M-V without its VV10 term, in PySCF, with all electrons in x2c-TZVPPall and diffuse functions. The polarisability is the electronic part alone, from the dipole in small static fields."}, "checks_against_measurements": ["On 13 measured peak cross sections of main-group molecules (etchants, CO2 and halides of Si, Ga, Ge and Sn), BEB on Hartree–Fock's levels is off by a mean of 1.54 Å² (20.6%), and it misses the limits that were set beforehand (20% in values, 50% in their differences, and 85% of those with the right sign). Its mean signed error is -9.8%, and its largest is 3.71 Å². Its differences between related molecules are 38% off, and 10 of the 11 that are clearly not zero have the right sign. On those 13, BEB on G₀W₀'s levels is off by 22.7%, and misses the limits too. On 7 more (alcohols, oxides of nitrogen and C2H2), which are too few to judge, the two are off by 12.5% and 20.6%, or 16.1% and 19.5% with a rough value for SiMe4.", "The rates, and the cross sections away from the peak, aren't checked.", "On 240 measured photoelectron bands up to 20 eV, of 50 small closed-shell molecules with no metal (matched in order), G₀W₀ is off by a mean of 0.24 eV (1.6%) and at most 1.0 eV, which passes the limit of 3% that was set beforehand. On 58 measured first bands of closed shells, many with heavy atoms, G₀W₀ is off by a mean of 0.15 eV (1.3%) and at most 0.5 eV, which passes the limit of 3% that was set beforehand. Radicals' aren't checked.", "On 16 measured polarisabilities (of hydrides, halides, three metallocenes and OsO4), ωB97M-V is off by a mean of 0.31 Å³ (3.6%), which passes the limit of 6% that was set beforehand, as do its trends. It had no case like this one, so this counts as unchecked."], "vertical_ionisation_energy_eV": {"ωB97M-V": 7.83, "PBE0-D3(BJ)": 7.65, "r²SCAN-D4": 7.55, "B2GP-PLYP-D3(BJ)": 7.83, "CCSD(T)": 7.92}, "Hartree–Fock_orbitals_[binding_eV,kinetic_eV,electrons]": [[9.0, 24.3, 2], [9.3, 40.0, 2, "moved to the ionisation energy"], [11.8, 31.2, 2], [12.2, 31.4, 2], [13.0, 32.7, 2], [13.4, 31.4, 2], [13.9, 29.6, 4], [14.8, 27.5, 6], [15.4, 26.3, 4], [15.5, 30.8, 2], [15.9, 25.5, 2], [17.3, 25.2, 4], [19.5, 27.9, 2], [21.5, 32.1, 2], [23.3, 35.0, 2], [25.1, 33.3, 2], [26.0, 36.3, 2], [26.9, 29.1, 2], [27.7, 36.4, 2], [32.5, 43.8, 2], [305.5, 435.9, 12], [422.7, 601.9, 2]], "BEB_cross_section_Å²": {"8 eV": 0.0322, "10 eV": 0.648, "12 eV": 1.45, "15 eV": 3.34, "20 eV": 8.31, "30 eV": 15.7, "50 eV": 21.7, "70 eV": 22.8, "100 eV": 22.1, "200 eV": 17.3, "500 eV": 10.0, "1000 eV": 6.05}, "its_peak": {"eV": 72, "Å²": 22.8}, "BEB_rate_coefficient_for_Maxwellian_electrons_m³_per_s": {"kT = 2 eV": {"value": 8.4e-16, "with_the_methods'_highest_and_lowest_ionisation_energies": [8.1e-16, 9.3e-16]}, "kT = 3 eV": {"value": 5.5e-15, "with_the_methods'_highest_and_lowest_ionisation_energies": [5.4e-15, 5.8e-15]}, "kT = 5 eV": {"value": 3.2e-14, "with_the_methods'_highest_and_lowest_ionisation_energies": [3.2e-14, 3.3e-14]}, "kT = 10 eV": {"value": 1.6e-13, "with_the_methods'_highest_and_lowest_ionisation_energies": [1.6e-13, 1.6e-13]}}, "on_G₀W₀'s_levels": {"G₀W₀_levels_[binding_eV,kinetic_eV,electrons,make-up]": [[8.1, 44.1, 2, "64% N 2p"], [8.8, 23.1, 2, "57% As 4p"], [11.1, 33.8, 2, "45% C 2p, 20% H 1s"], [11.4, 29.5, 2, "53% C 2p, 20% H 1s"], [12.2, 33.1, 2, "50% C 2p, 39% H 1s"], [12.6, 32.2, 2, "58% C 2p, 29% H 1s"], [13.1, 30.3, 4, "56% C 2p, 36% H 1s"], [13.9, 28.2, 6, "61% C 2p, 33% H 1s"], [14.4, 26.8, 4, "60% C 2p, 31% H 1s"], [14.4, 31.1, 2, "58% C 2p, 23% H 1s"], [14.8, 25.9, 2, "59% C 2p, 26% H 1s"], [15.9, 25.7, 4, "57% C 2p, 22% H 1s"], [17.7, 31.0, 2, "39% C 2p, 24% H 1s"], [19.2, 31.1, 2, "25% H 1s, 22% C 2s"], [20.8, 35.9, 2, "36% C 2s, 31% H 1s"], [22.1, 34.2, 2, "52% C 2s, 38% H 1s"], [22.7, 38.0, 2, "43% C 2s, 29% H 1s"], [23.4, 28.1, 2, "43% C 2s, 25% H 1s"], [24.2, 37.3, 2, "58% C 2s, 26% H 1s"], [27.5, 44.0, 2, "40% N 2s, 28% C 2s"], [279.5, 435.5, 12, "99% C 1s", "DFT's"], [391.6, 601.4, 2, "100% N 1s", "DFT's"]], "BEB_cross_section_Å²": {"10 eV": 0.592, "12 eV": 1.52, "15 eV": 4.09, "20 eV": 9.89, "30 eV": 18.1, "50 eV": 24.3, "70 eV": 25.4, "100 eV": 24.4, "200 eV": 18.9, "500 eV": 10.9, "1000 eV": 6.55}, "its_peak": {"eV": 70, "Å²": 25.4}, "BEB_rate_coefficient_for_Maxwellian_electrons_m³_per_s": {"kT = 2 eV": 8.8e-16, "kT = 3 eV": 6.2e-15, "kT = 5 eV": 3.7e-14, "kT = 10 eV": 1.8e-13}, "agreement": "Its first level, at 8.14 eV, is 4% above ωB97M-V's vertical ionisation energy. Its peak is 11% above that on Hartree–Fock's levels, and its rate at kT = 3 eV is 13% above theirs."}, "in_ωB97M-V": {"dipole_moment_D": 0.92, "mean_polarisability_Å³": 17.5}, "atoms_in_ωB97X-D3(BJ)_Å": "As 0.000 0.000 0.000; C 1.944 0.181 -0.012; H 2.218 1.127 0.475; H 2.361 0.161 -1.029; H 2.376 -0.652 0.562; C -0.083 -1.577 -1.165; H 0.282 -2.445 -0.596; H -1.125 -1.769 -1.460; H 0.534 -1.463 -2.068; C -2.911 1.170 -1.557; C -1.753 1.946 -0.927; N -0.424 1.382 -1.151; C 0.013 1.310 -2.539; C 0.076 2.675 -3.221; H -2.943 0.136 -1.176; H -2.827 1.125 -2.654; H -3.875 1.647 -1.317; H -1.766 2.989 -1.289; H -1.905 2.004 0.162; H -0.623 0.630 -3.143; H 1.021 0.870 -2.551; H 0.532 2.581 -4.220; H -0.923 3.118 -3.358; H 0.681 3.376 -2.626", "run_times": ["ωB97X-D3(BJ) relaxations of a neutral species, with its vibrations, and its single points in four functionals and with spin–orbit coupling, and its ions at that structure, its Hartree–Fock orbitals and its dipole in small fields, in PySCF (24 atoms): 1,221 s on 8 vCPUs (Intel Xeon).", "ωB97X-D3(BJ) single points of a neutral and its cation, with the neutral's Hartree–Fock orbitals and G0W0 levels, in PySCF (24 atoms): 231 s on 8 vCPUs (AMD EPYC)."]}